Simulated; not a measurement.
{"formula": "LaMgSiH", "space_group": "P4/nmm", "property": "optical response and colour of a metal", "method": {"name": "r²SCAN", "program": "dft", "known_error": "In our tests on 21 metals, its reflectance near 633 nm missed the measured one by 4 percentage points in the median, but by 19 to 28 in copper, TiN and AuAl₂, and in an earlier test by 38 in VN."}, "notes": ["The spectrum is that of independent particles, without local fields or spin–orbit coupling. The free electrons' damping isn't calculated, but taken as 0.1 eV. The transitions between bands are smeared by 0.1 eV, and their lifetimes, which would smooth peaks and dips, are left out.", "A reflectance is a flat surface's at normal incidence, and the colour is that of its mirror reflection in daylight. They and ε are means over polarisations. The film is free-standing and has that mean ε, and the sunlight is AM1.5G. The sphere is far smaller than the wavelength, and a value for a range is a mean over photon energy.", "r²SCAN misplaces the f levels of La, so the transitions from or to them are unreliable."], "caution": "Some of these results are doubtful; see the notes after them.", "structure": {"origin_choice": 2, "cell": {"a": 4.31, "c": 8.072}, "sites": [["La", "2c", 0.25, 0.25, 0.3561], ["Mg", "2a", 0.75, 0.25, 0], ["Si", "2c", 0.25, 0.25, 0.791], ["H", "2b", 0.75, 0.25, 0.5]], "relaxed_in": "r²SCAN", "starting_structure": "a guess, made by putting other elements into another crystal's structure, and relaxing or resizing it with learned potentials"}, "values": {"unscreened_plasma_energy_of_free_electrons_eV": null, "polarisation_of_plasmon_and_onset": "none, as they are those of the mean ε", "lowest_plasmon_eV": null, "interband_onset_eV": null, "reflectance_percent": {"450 nm": 55, "550 nm": 51, "633 nm": 52, "650 nm": 51}, "permittivity_at_633_nm": {"ε1": 13, "ε2": 23}, "interband_ε2": {"0.5 eV": 3.9, "0.75 eV": 8.4, "1 eV": 17, "1.25 eV": 20, "1.5 eV": 18, "2 eV": 23, "3 eV": 18, "5 eV": 7.9}, "colour_CIELAB": {"L*": 77, "a*": 2, "b*": -3, "C*": 3}, "sunlight_absorbed_by_an_opaque_piece_percent": 49, "daylight_through_a_10_nm_film_percent": 20, "width_of_hyperbolic_range_eV": 0.0, "absorption_of_a_small_sphere_in_water_um2_per_um3": {"400 to 700 nm": 11, "700 to 1350 nm": 2.8}, "mean_interband_ε2_from_800_to_2500_nm": 14}, "ground_state": {"method": "r²SCAN", "program": "dft", "energy_above_hull_meV_per_atom": 0, "magnetic_order": "none"}, "notes_on_the_results": {"notes": ["In this method it is a semimetal, whose few free carriers depend on how the Fermi level is smeared. Their plasma energy comes out about 0.7 eV, which is too rough to count as a value, and the plasmon gets none either.", "Up to 8 eV, the mean ε₂ of the transitions between bands has local peaks of 21 at 1.2 eV, 23 at 2.0 eV and 9.0 at 4.7 eV. It is already over 1 at 0.3 eV, the lowest energy that is looked at, so no onset is given.", "The absorption of a small sphere of it in water has no strong, clear peak between 0.5 and 5 eV, but rises to 62 μm² per μm³ by 5 eV. The sphere's plasmon needs ε₁ near −3.5 and a small ε₂.", "From 4.66 eV to 5.22 eV, ε₁ is negative for one polarisation and positive for another, and that is the widest of several such stretches. But to count as hyperbolic it has to be larger in size than ε₂ in both, and no such range is 0.05 eV wide. Within that stretch it comes nearest at 5.08 eV, where ε is −2.7 + 8.2i across c and 0.53 + 7.1i along c.", "The remaining notes are on the crystal's structure and ground state.", "The ground state's bands, in r²SCAN, touch or overlap only slightly, and that functional can close a real gap."]}, "run_times": {"this_property": ["r²SCAN single point with independent-particle optics (8 atoms, 384 k-points, 192-point k-mesh for the optics, 95 bands, k·p interpolation between the k-points): 81 s on 4 vCPUs (Intel Xeon)."]}}